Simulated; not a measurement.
{"formula": "Ba2Mg4Ge3Si", "space_group": "P-4m2", "property": "relaxed structure and formation energy", "method": {"name": "r²SCAN", "program": "dft", "known_error": "On alloys and other crystals with few anions or none in our tests, it missed measured formation enthalpies by 0.05 eV per atom and volumes by 1.5% on average. Its competing phases and elements may have used any of our builds. Put on one zero, their energies agreed within 0.13 meV per atom in nine of ten, but about one magnetic run in fifty ended in another state."}, "notes": ["A learned potential took the relaxation's first steps, and DFT finished it. No distortion of lower symmetry was looked for, except any that an order of spins or orbitals brings, so the crystal may be unstable against one.", "The hull is built from a list of measured and predicted phases of these elements, in the same method. Most of those were relaxed by a learned potential and then loosely by DFT, which in a few left the potential's cell as it was.", "The states at the Fermi level are averaged over about 0.1 eV.", "A label such as Mg1 counts that element's sites, in the structure's order.", "Our list of phases has no other structure of this formula, so none was compared."], "values": {"formation_energy_eV_per_atom": -0.472, "energy_above_hull_meV_per_atom": 47, "cohesive_energy_eV_per_atom": 3.19, "band_gap_eV": 0.0, "states_at_fermi_level_per_eV_per_atom": 0.24, "unenhanced_sommerfeld_coefficient_mJ_per_K2_per_mol_of_atoms": 0.58, "density_g_per_cm3": 4.17, "volume_Å3_per_atom": 24.59, "magnetic_order": "none", "dimensions_of_bonding": 3, "is_polar": false, "nearest_neighbours_Å": {"Mg–Ge": 2.69, "Mg–Si": 2.75, "Ba–Mg": 3.54}, "neighbours": {"Ba": "8 Mg (4 at 3.54 and 4 at 3.72 Å), 6 Ge (4 at 3.56 and 2 at 3.63 Å) and 2 Si at 3.63 Å", "Mg1 and Mg2": "4 Ge at 2.78 Å, 4 Mg at 3.29 Å and 4 Ba at 3.72 Å", "Mg3": "3 Ge (1 at 2.69 and 2 at 2.75 Å), 2 Si at 2.75 Å and 4 Ba at 3.54 Å", "Ge1": "4 Mg at 2.75 Å, 4 Si at 3.29 Å and 4 Ba at 3.63 Å", "Ge2": "5 Mg (1 at 2.69 and 4 at 2.78 Å) and 4 Ba at 3.56 Å", "Si": "4 Mg at 2.75 Å, 4 Ge at 3.29 Å and 4 Ba at 3.63 Å"}, "lowest_mixture_of_other_formulas": [{"formula": "BaMg2Ge2", "space_group": "I4/mmm", "share_of_atoms": 0.667, "formation_energy_eV_per_atom": -0.556, "structure_is_from": "the Materials Project"}, {"formula": "Ba2Mg3Si4", "space_group": "C2/m", "share_of_atoms": 0.15, "formation_energy_eV_per_atom": -0.415, "structure_is_from": "the Materials Project"}, {"formula": "BaMg4GeSi2", "space_group": "P4/mmm", "share_of_atoms": 0.133, "formation_energy_eV_per_atom": -0.396, "structure_is_from": "our own calculations"}, {"formula": "BaMgGe", "space_group": "P4/nmm", "share_of_atoms": 0.05, "formation_energy_eV_per_atom": -0.643, "structure_is_from": "the Materials Project"}], "energy_above_that_mixture_meV_per_atom": 47}, "structure": {"cell": {"a": 4.647, "c": 11.387}, "sites": [["Ba", "2g", 0, 0.5, 0.2546], ["Mg", "1a", 0, 0, 0], ["Mg", "1b", 0.5, 0.5, 0], ["Mg", "2g", 0, 0.5, 0.6291], ["Ge", "1c", 0.5, 0.5, 0.5], ["Ge", "2g", 0, 0.5, 0.8652], ["Si", "1d", 0, 0, 0.5]], "relaxed_in": "r²SCAN", "before_relaxation": {"source": "a calculated one from the Alexandria database", "space_group": "P-4m2", "cell": {"a": 4.653, "c": 11.522}, "sites": [["Ba", "2g", 0, 0.5, 0.2539], ["Mg", "1a", 0, 0, 0], ["Mg", "1b", 0.5, 0.5, 0], ["Mg", "2g", 0, 0.5, 0.6298], ["Ge", "1c", 0.5, 0.5, 0.5], ["Ge", "2g", 0, 0.5, 0.8649], ["Si", "1d", 0, 0, 0.5]]}}, "notes_on_the_results": {"notes": ["The formation energy is relative to bcc Ba, hcp Mg, diamond Ge and diamond Si.", "No moments survive from a start with parallel spins.", "It has no gap, as the valence and conduction bands overlap, by at least 0.69 eV."]}, "run_times": {"relaxation_and_ground_state": ["The learned potential PET-MAD, first guess at the structure, which DFT may not use (10 atoms): 11 s on 4 vCPUs (AMD EPYC).", "r²SCAN single point, 4 runs (10 atoms): from 8 s (36 k-points, spin-polarised) to 17 s (384 k-points) on 4 vCPUs (AMD EPYC), summing to 50 s.", "r²SCAN relaxation (10 atoms, 192 k-points, 5 steps): 10 s on 16 vCPUs (AMD EPYC).", "r²SCAN single point with band energies, 2 runs (10 atoms, 196 k-points): 10 s (bands at 101 k-points) and 17 s (bands at 289 k-points) on 16 vCPUs (AMD EPYC).", "r²SCAN single point with band energies, 2 runs (10 atoms, 196 k-points, bands at 10 k-points): 7 to 9 s each on 4 vCPUs (AMD EPYC).", "Together these used 15 vCPU-minutes."]}}